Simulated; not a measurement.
{"formula": "C2H4Cl2Pt", "space_group": "P-1", "property": "electric field gradients and quadrupole couplings", "method": {"name": "r²SCAN+rVV10", "program": "dft", "known_error": "In our tests on 74 crystals, 83 quadrupole couplings of various elements lay typically 10% from the measured ones, and within 25% four times in five, though small ones can be far off."}, "notes": ["The gradients are for atoms at rest. Vzz is the tensor's principal value of largest size. A coupling is the size of eQVzz/h, for the isotope's tabulated quadrupole moment Q (Stone, IAEA, INDC(NDS)-0833, 2021). A site's number counts its element's sites in the structure's order.", "Spin–orbit coupling is left out, which can move the gradients at and beside Pt. In our tests it moved some heavy elements' by next to nothing, and Bi's in Bi₂Se₃ by over half.", "Our tests had no ²H. Where water or a CH₃, NH₃ or NH₄ group turns, a measured coupling is an average, and can be far smaller.", "The remaining notes are on the crystal's structure and ground state.", "In a crystal of molecules, the gap in r²SCAN+rVV10 was typically 35 to 45% narrower than by G₀W₀ in our tests.", "With spin–orbit coupling a gap in r²SCAN+rVV10 is usually too narrow, so it needn't be nearer the real one than the gap without."], "caution": "Some of these results are doubtful; see the notes after them.", "structure": {"cell": {"a": 6.543, "b": 10.033, "c": 11.931, "alpha": 87.53, "beta": 74.96, "gamma": 72.41}, "sites": [["Pt", "2i", 0.0029, 0.1726, 0.4887], ["Pt", "2i", 0.2605, 0.0488, 0.1591], ["Pt", "2i", 0.3212, 0.6983, 0.1894], ["C", "2i", -0.0139, 0.2328, 0.188], ["C", "2i", 0.055, 0.1927, 0.0697], ["C", "2i", 0.1946, 0.282, 0.5414], ["C", "2i", 0.2577, 0.265, 0.42], ["C", "2i", 0.395, 0.4749, 0.8762], ["C", "2i", 0.4503, 0.4719, 0.7546], ["H", "2i", 0.033, 0.863, 0.9665], ["H", "2i", 0.0337, 0.3161, 0.2188], ["H", "2i", 0.0842, 0.3807, 0.583], ["H", "2i", 0.1566, 0.7912, 0.7557], ["H", "2i", 0.1571, 0.2441, 0.0082], ["H", "2i", 0.1953, 0.3509, 0.3673], ["H", "2i", 0.262, 0.4357, 0.9251], ["H", "2i", 0.2928, 0.2136, 0.5937], ["H", "2i", 0.3619, 0.4301, 0.7067], ["H", "2i", 0.4057, 0.1837, 0.3757], ["H", "2i", 0.4408, 0.5471, 0.9228], ["H", "2i", 0.4602, 0.4597, 0.293], ["Cl", "2i", 0.0254, 0.9086, 0.1999], ["Cl", "2i", 0.0993, 0.5665, 0.1761], ["Cl", "2i", 0.2537, 0.9543, 0.5038], ["Cl", "2i", 0.2585, 0.6236, 0.5246], ["Cl", "2i", 0.4701, 0.153, 0.7988], ["Cl", "2i", 0.4912, 0.827, 0.8823]], "relaxed_in": "r²SCAN+rVV10", "starting_structure": "a measured one from the Crystallography Open Database"}, "values": {"sites": {"Pt1": {"Vzz_1e21_V_per_m2": null}, "Pt2": {"Vzz_1e21_V_per_m2": null}, "Pt3": {"Vzz_1e21_V_per_m2": null}, "C1": {"Vzz_1e21_V_per_m2": 4.35, "asymmetry": 0.07}, "C2": {"Vzz_1e21_V_per_m2": 4.32, "asymmetry": 0.07}, "C3": {"Vzz_1e21_V_per_m2": 4.37, "asymmetry": 0.11}, "C4": {"Vzz_1e21_V_per_m2": 4.24, "asymmetry": 0.03}, "C5": {"Vzz_1e21_V_per_m2": 4.25, "asymmetry": 0.06}, "C6": {"Vzz_1e21_V_per_m2": 4.39, "asymmetry": 0.04}, "H1": {"Vzz_1e21_V_per_m2": 2.82, "asymmetry": 0.03, "isotope": "2H", "quadrupole_coupling_size_MHz": 0.195, "highest_NQR_line_MHz": 0.148}, "H2": {"Vzz_1e21_V_per_m2": 2.82, "asymmetry": 0.02, "isotope": "2H", "quadrupole_coupling_size_MHz": 0.195, "highest_NQR_line_MHz": 0.147}, "H3": {"Vzz_1e21_V_per_m2": 2.83, "asymmetry": 0.03, "isotope": "2H", "quadrupole_coupling_size_MHz": 0.195, "highest_NQR_line_MHz": 0.148}, "H4": {"Vzz_1e21_V_per_m2": 2.83, "asymmetry": 0.03, "isotope": "2H", "quadrupole_coupling_size_MHz": 0.195, "highest_NQR_line_MHz": 0.148}, "H5": {"Vzz_1e21_V_per_m2": 2.88, "asymmetry": 0.02, "isotope": "2H", "quadrupole_coupling_size_MHz": 0.199, "highest_NQR_line_MHz": 0.15}, "H6": {"Vzz_1e21_V_per_m2": 2.8, "asymmetry": 0.03, "isotope": "2H", "quadrupole_coupling_size_MHz": 0.194, "highest_NQR_line_MHz": 0.147}, "H7": {"Vzz_1e21_V_per_m2": 2.85, "asymmetry": 0.03, "isotope": "2H", "quadrupole_coupling_size_MHz": 0.197, "highest_NQR_line_MHz": 0.149}, "H8": {"Vzz_1e21_V_per_m2": 2.81, "asymmetry": 0.03, "isotope": "2H", "quadrupole_coupling_size_MHz": 0.194, "highest_NQR_line_MHz": 0.147}, "H9": {"Vzz_1e21_V_per_m2": 2.84, "asymmetry": 0.03, "isotope": "2H", "quadrupole_coupling_size_MHz": 0.196, "highest_NQR_line_MHz": 0.149}, "H10": {"Vzz_1e21_V_per_m2": 2.83, "asymmetry": 0.03, "isotope": "2H", "quadrupole_coupling_size_MHz": 0.195, "highest_NQR_line_MHz": 0.148}, "H11": {"Vzz_1e21_V_per_m2": 2.82, "asymmetry": 0.02, "isotope": "2H", "quadrupole_coupling_size_MHz": 0.195, "highest_NQR_line_MHz": 0.147}, "H12": {"Vzz_1e21_V_per_m2": 2.88, "asymmetry": 0.03, "isotope": "2H", "quadrupole_coupling_size_MHz": 0.199, "highest_NQR_line_MHz": 0.151}, "Cl1": {"Vzz_1e21_V_per_m2": -16.7, "asymmetry": 0.51, "Vzz_axis": "at 88° to its shortest bond (to Pt)", "isotope": "35Cl", "quadrupole_coupling_size_MHz": 33.0, "highest_NQR_line_MHz": 17.2}, "Cl2": {"Vzz_1e21_V_per_m2": 24.9, "asymmetry": 0.12, "Vzz_axis": "towards a neighbouring Pt", "isotope": "35Cl", "quadrupole_coupling_size_MHz": 49.2, "highest_NQR_line_MHz": 24.7}, "Cl3": {"Vzz_1e21_V_per_m2": -16.4, "asymmetry": 0.51, "Vzz_axis": "at 89° to its shortest bond (to Pt)", "isotope": "35Cl", "quadrupole_coupling_size_MHz": 32.4, "highest_NQR_line_MHz": 16.9}, "Cl4": {"Vzz_1e21_V_per_m2": 25.5, "asymmetry": 0.05, "Vzz_axis": "towards a neighbouring Pt", "isotope": "35Cl", "quadrupole_coupling_size_MHz": 50.4, "highest_NQR_line_MHz": 25.2}, "Cl5": {"Vzz_1e21_V_per_m2": -17.1, "asymmetry": 0.51, "Vzz_axis": "at 88° to its shortest bond (to Pt)", "isotope": "35Cl", "quadrupole_coupling_size_MHz": 33.7, "highest_NQR_line_MHz": 17.6}, "Cl6": {"Vzz_1e21_V_per_m2": 25.1, "asymmetry": 0.09, "Vzz_axis": "towards a neighbouring Pt", "isotope": "35Cl", "quadrupole_coupling_size_MHz": 49.5, "highest_NQR_line_MHz": 24.8}}}, "ground_state": {"method": "r²SCAN+rVV10", "program": "dft", "energy_above_hull_meV_per_atom": 76, "magnetic_order": "none"}, "notes_on_the_results": {"notes": ["In 10²¹ V/m², Vzz comes out as −5.35 (asymmetry 0.29) at Pt1, −4.71 (asymmetry 0.43) at Pt2 and −4.27 (asymmetry 0.33) at Pt3. That isn't given as a value, since it's what is left of large parts that cancel, on which our codes have disagreed.", "By Löwdin's projections, Cl2's p orbital along the axis of Vzz holds 1.54 electrons, and the two across it 1.96 each on average; Cl4's p orbital along the axis of Vzz holds 1.52 electrons, and the two across it 1.96 each on average; Cl6's p orbital along the axis of Vzz holds 1.54 electrons, and the two across it 1.96 each on average. These counts move charge from anions to cations, so they compare only between sites with like neighbours, and to about 0.03 electron. In our tests such counts followed large changes of a gradient, but not always those of about 10%.", "The remaining notes are on the crystal's structure and ground state.", "Its volume ends 5% smaller than in the measured structure from which it began. The calculation leaves out thermal and zero-point expansion.", "The ground state's band edges weren't searched for again with spin–orbit coupling, so its gap with that may be too wide."]}, "run_times": {"this_property": ["r²SCAN+rVV10 single point with electric field gradients (54 atoms, 60 k-points): 18 s on 16 vCPUs (AMD EPYC).", "r²SCAN+rVV10 single point (54 atoms, 60 k-points): 62 s on 16 vCPUs (Intel Xeon).", "Together these used 21 vCPU-minutes."]}}